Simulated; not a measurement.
{"formula": "K2PtBr6", "space_group": "Fm-3m", "property": "large polarons", "method": {"name": "r²SCAN+rVV10, by Fröhlich's model and Feynman's solution of it, from the band masses, the Born charges and the vibrations at Γ, with the response to a field in r²SCAN", "program": "dft", "known_error": "In our tests on six simple semiconductors and halides, the electrons' coupling lay within 20% of the value that follows from measurements in five (listed by Devreese, arXiv:cond-mat/0004497) and was half of it in CuCl (whose measured phonon we took from memory), and holes, edges of d or f bands and compounds of Pb, Bi or Po weren't tested."}, "notes": ["Spin–orbit coupling is left out. Where an edge is made of the levels of Pt or Br, other than s levels, it can change that carrier's mass severalfold, and the other values change with the mass.", "Masses are in electron masses, at the polar phonons' energy from each band edge, and α is the Fröhlich coupling. The model leaves out short-range forces, which can trap a carrier whatever its α.", "The remaining notes are on the crystal's structure and ground state.", "In our tests on compounds of Rh, Ir, Pd, Pt or Au with oxygen or a halogen, the gap in r²SCAN+rVV10 was typically 30 to 50% narrower than HSE06's, which may itself be too wide."], "caution": "Some of these results are doubtful; see the notes after them.", "values": {"electron_frohlich_coupling": null, "electron_polaron_binding_meV": null, "electron_polaron_mass_m_e": null, "hole_frohlich_coupling": null, "hole_polaron_binding_meV": null, "hole_polaron_mass_m_e": null, "mean_longitudinal_polar_phonon_meV": null}, "structure": {"cell": {"a": 10.227}, "sites": [["K", "8c", 0.25, 0.25, 0.25], ["Pt", "4a", 0, 0, 0], ["Br", "24e", 0.2422, 0, 0]], "relaxed_in": "r²SCAN+rVV10", "starting_structure": "a measured one from the Crystallography Open Database"}, "ground_state": {"method": "r²SCAN+rVV10", "program": "dft", "energy_above_hull_meV_per_atom": 0, "magnetic_order": "none"}, "notes_on_the_results": {"notes": ["A vibration at Γ is imaginary, at 27i cm⁻¹, so the crystal would distort. That vibration's kinetic energy is 100% Br.", "ε∞ is 4.06. What follows is for the undistorted crystal, and leaves out any vibration that stays imaginary with the long wave's own field. By the others, 1/ε∞ − 1/ε₀, as a mean over directions, is 0.124. The longitudinal polar modes that screen most lie at about 11 meV. Of all this, only ε∞ counts as a value.", "Electrons, at X: the conductivity mass is 0.43, and α uses ⟨√m⟩² = 0.43. Summed over the polar modes, α is 2.70, and with a mean phonon of 12 meV the length √(ħ/2mω) is 26.8 Å. The polaron is bound by 34.9 meV, and its mass is 0.74. None of these numbers for the electrons counts as a value, since the crystal would distort.", "Holes, at Γ: the conductivity mass is 1.3, and α uses ⟨√m⟩² = 1.4, over 3 bands. Summed over the polar modes, α is 4.94, and with a mean phonon of 12 meV the length √(ħ/2mω) is 14.6 Å. The polaron is bound by 66.3 meV, and its mass is 6.1. The bands' mixing, which is left out, would make the polaron heavier. By direction and band, the masses run from about 0.68 to 13 or more, so one mass stands for them only roughly. At 0.61 Å⁻¹ from this edge the band is still within 0.03 eV of it, where even the heaviest fitted mass would put it 0.11 eV away. So the band is flatter along that way than the model takes it to be, or has another valley there, and these carriers' values are rough. None of these numbers for the holes counts as a value, since the crystal would distort.", "With so narrow a calculated gap, ε∞ and a light band's mass can be far off, and the polarons' values with them."]}, "run_times": {"this_property": ["r²SCAN+rVV10 finite-difference Γ-point phonons with their ground state, 2 runs (9 atoms): 25 s (5×5×5 k-mesh) and 45 s (7×7×7 k-mesh) on 16 vCPUs (Intel Xeon).", "r²SCAN DFPT permittivity and Born charges with their ground state (9 atoms, 5×5×5 k-mesh, further k-points of its own for the field's response): 16 s on 16 vCPUs (AMD EPYC).", "r²SCAN+rVV10 single point with band energies, 2 runs (9 atoms, 4×4×4 k-mesh): 20 s (bands at 49 k-points) and 22 s (bands at 56 k-points) on 4 vCPUs (Intel Xeon).", "Together these used 26 vCPU-minutes."]}}